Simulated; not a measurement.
{"formula": "RbCdSbF6", "space_group": "P3", "property": "refractive index and optical absorption", "method": {"name": "r²SCAN by independent particles, moved to HSE06's gap, without excitons, local fields, phonons or spin–orbit coupling", "program": "dft", "known_error": "In our tests on 54 crystals with direct gaps over 1.2 eV, it missed the refractive index measured below the gap by 3% on average, while Abbe numbers were about a quarter too high, and absorption near the edge was often only half the measured."}, "notes": ["If p, d or f levels of Sb form a band edge, spin–orbit coupling mixes them, which can shrink the spread between polarisations.", "The onsets rest on HSE06's gap, which is too narrow in such halides, and leave out excitons, which lower a real edge and so take back part of that error. In our tests on five, that gap lay from 1.5 eV under the measured edge of absorption to 0.3 above it.", "The remaining notes are on the crystal's structure and ground state.", "The gap of a halide in r²SCAN is typically 25 to 35% too narrow, by our tests."], "caution": "The crystal's structure or ground state is in some doubt; see the notes after the results.", "structure": {"cell": {"a": 6.173, "c": 4.627}, "sites": [["Rb", "1a", 0, 0, 0], ["Cd", "1b", "1/3", "2/3", 0.3709], ["Sb", "1c", "2/3", "1/3", 0.4459], ["F", "3d", 0.0336, 0.3215, 0.5544], ["F", "3d", 0.4531, 0.3962, 0.1546]], "relaxed_in": "r²SCAN", "starting_structure": "a calculated one from the Alexandria database"}, "values": {"refractive_index_at_long_wavelengths": 1.6, "electronic_permittivity": 2.55, "refractive_index_at_589_nm": 1.62, "refractive_index_at_589_nm_by_polarisation": {"across c": 1.65, "along c": 1.56}, "birefringence_at_long_wavelengths": 0.081, "birefringence_at_589_nm": 0.089, "abbe_number": 39, "onset_of_direct_absorption_at_1_per_μm_eV": 5.54, "onset_above_band_gap_eV": 0.18, "onset_of_direct_absorption_at_10_per_μm_eV": 5.55, "direct_absorption_at_589_nm_per_μm": 0, "efficiency_of_an_ideal_solar_cell_0.5_μm_thick_by_direct_absorption_percent": 0.0}, "ground_state": {"method": "r²SCAN", "program": "dft", "energy_above_hull_meV_per_atom": 94, "magnetic_order": "none"}, "notes_on_the_results": {"notes": ["Every transition is moved up by 1.00 eV, which makes the least direct gap 5.54 eV, as in HSE06. The band gap in HSE06 is 5.36 eV, and without phonons nothing is absorbed between the two.", "The transition across r²SCAN's least direct gap, at M, is allowed: its Kane energy 2|p|²/m is 1.78 eV, as a mean over polarisations (2.7 across c and 0.01 along c).", "Some polarisation reaches 1 per μm at 5.54 eV, and at 5.67 eV all of them do, a spread of 0.14 eV. By axis, it is first reached at 5.54 eV across c and 5.67 eV along c.", "Up to 13 eV, the mean ε₂, smoothed by 0.1 eV, has 5 peaks, of which the lowest in energy and the most prominent are 2.0 at 5.7 eV, 2.8 at 7.5 eV, 1.9 at 9.7 eV and 1.6 at 12.7 eV.", "The remaining notes are on the crystal's structure and ground state.", "The crystal's relaxation moved far from the starting structure."]}, "run_times": {"this_property": ["HSE06 single point with band energies (9 atoms, 36 k-points, bands at 3 k-points): 8 s on 16 vCPUs (AMD EPYC).", "r²SCAN single point with independent-particle optics (9 atoms, 150 k-points, 75 bands, k·p interpolation between the k-points): 64 s on 4 vCPUs (Intel Xeon).", "r²SCAN single point with independent-particle optics (9 atoms, 150 k-points, 1 k-point for the optics, 20 empty bands): 22 s on 4 vCPUs (Intel Xeon).", "Together these used 7.9 vCPU-minutes."]}}